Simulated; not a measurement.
{"formula": "BaMnRhO6", "space_group": "P312", "property": "Bader charges", "method": {"name": "r²SCAN, with Bader's analysis of the density", "program": "our DFT code", "known_error": "In our tests on over 100 crystals, our DFT code's and VASP's mean charges of an element differed by 0.01 e in the median, and by about 0.3 e at most, in perchlorates, where our DFT code's match a calculation with all the electrons."}, "notes": ["A Bader charge is not an oxidation state: in a salt it's usually smaller, and in an alloy it also counts how the atoms share the space.", "Our own script averages the atoms' charges, and gives any maximum of the density on a bond between two like atoms of a non-metal or metalloid to those atoms.", "The remaining notes are on the crystal's structure and ground state.", "r²SCAN can choose the wrong magnetic order, or give one to a crystal that really has none."], "caution": "The crystal's structure or ground state is in some doubt; see the notes after the results.", "values": {"mean_charges_e": {"Ba": 1.71, "Mn": 2.01, "Rh": 1.95, "O": -0.94}, "mean_basin_volumes_Å3": {"Ba": 25.5, "Mn": 6.5, "Rh": 10.0, "O": 14.3}}, "structure": {"cell": {"a": 5.087, "c": 5.715}, "sites": [["Ba", "1a", 0, 0, 0], ["Mn", "1d", "1/3", "2/3", 0.5], ["Rh", "1f", "2/3", "1/3", 0.5], ["O", "6l", 0.0072, 0.3888, 0.6843]], "relaxed_in": "r²SCAN", "starting_structure": "a calculated one from the Alexandria database"}, "ground_state": {"method": "r²SCAN", "program": "our DFT code", "energy_above_hull_meV_per_atom": 92, "magnetic_order": "ferrimagnetic"}, "notes_on_the_results": {"notes": ["The remaining notes are on the crystal's structure and ground state.", "Without a U, the gap in r²SCAN of a compound with moments on an open d shell can be several times too narrow.", "The ground state leaves out spin–orbit coupling, which is strong on Rh, and can change or remove the moments, and with them the order and any gap."]}, "run_times": {"this_property": ["Our DFT code, r²SCAN single point with Bader charges (9 atoms, 8×8×8 k-mesh, spin-polarised): 58 s on 4 vCPUs (AMD EPYC)."]}}